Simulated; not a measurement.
{"formula": "SrFe3(CO3)4", "space_group": "R3", "property": "orbital make-up of the electronic states", "method": {"name": "r²SCAN+U (U = 2.5 eV on Fe), with Löwdin's projections of the states", "program": "our DFT code", "known_error": "In our tests on eleven compounds of Cr to Ni, VASP's U, which acts on other orbitals than our DFT code's, gave the d states 1 to 9 points more of the valence edge, in one made the lowest empty state another band's, and moved the d states' centre up by up to 0.4 eV and the anion's p down by up to 0.6 in the five where those were compared, while another choice of orbitals often changes a share by 10 to 60% of itself."}, "notes": ["Our DFT code projects the states on free atoms' orbitals, made orthogonal by Löwdin's method, and our own script averages over energy, so counts and shares are approximate.", "A shell's centre is the mean energy of the middle 80% of its filled states, over all its element's atoms, and its marks are the means around their 10% and 90% points. Its count includes its share of the bonds, so a formally empty shell has one too.", "What a shell has below the lowest energy that is counted, as in the 2s bands of N, O and F, is left out, so its count can be short.", "Energies are from the valence-band top, and states are counted down to −12 eV. A shell may have gaps between its marks, so its centre is a mean and needn't be a level. Weight in a distant band can pull a mark far out, and the centre too.", "The U lowers the filled states of the shell that it acts on and raises the empty ones, so these figures depend on its size.", "The shares of the highest filled and the lowest empty state are means over any states that are degenerate with them. Those within 0.3 eV can differ, since a flatter band nearby can outweigh that state.", "The rest of the states lies in shells that aren't named, such as most elements' outer s, or in no orbital, as between the atoms. Most metals' empty p shells aren't projected on, so their neighbours' counts and shares take in part of that weight.", "The empty d shell of Sr is projected on for the shares, and not for the counts.", "The d shell of Sr is wide enough to take in part of the neighbours' states, so its weight in the filled states can be too high.", "The remaining notes are on the crystal's structure and ground state.", "In our tests on oxides, the gap in r²SCAN with a U missed measured ones by 0.5 eV on average, and was about as often too wide as too narrow.", "r²SCAN+U can choose the wrong magnetic order, or give one to a crystal that really has none.", "With a U, an order of the d orbitals can distort a crystal far more than it really does."], "caution": "The crystal's structure or ground state is in some doubt; see the notes after the results.", "values": {"filled_shells": {"Fe 3d": {"electrons_per_atom": 6.2, "centre_eV": -3.29, "lower_mark_eV": -6.0, "upper_mark_eV": -0.3}, "C 2p": {"electrons_per_atom": 1.4, "centre_eV": -7.68, "lower_mark_eV": -8.5, "upper_mark_eV": -6.0}, "O 2p": {"electrons_per_atom": 4.9, "centre_eV": -4.84, "lower_mark_eV": -9.0, "upper_mark_eV": -2.0}}, "shares_within_0.3_eV_of_the_valence_band_top_percent": {"Fe 3d": 90, "O 2p": 8, "the rest": 1}, "shares_within_0.3_eV_of_the_conduction_band_bottom_percent": {"Fe 3d": 84, "C 2p": 7, "O 2p": 5, "the rest": 4}, "shares_of_the_highest_filled_state_percent": {"Fe 3d": 89, "O 2p": 9, "the rest": 1}, "shares_of_the_lowest_empty_state_percent": {"Fe 3d": 74, "C 2p": 13, "O 2p": 6, "Sr 4d": 1, "the rest": 6}}, "structure": {"cell": {"a": 9.673, "c": 8.084}, "sites": [["Sr", "3a", 0, 0, 0], ["Fe", "9b", 0.008, 0.5469, 0.0236], ["C", "3a", 0, 0, 0.527], ["C", "9b", 0.1232, 0.3361, 0.8605], ["O", "9b", 0.0017, 0.1934, 0.206], ["O", "9b", 0.016, 0.5959, 0.5452], ["O", "9b", 0.1219, 0.4435, 0.5], ["O", "9b", 0.134, 0.1323, 0.5274]], "relaxed_in": "r²SCAN+U (U = 2.5 eV on Fe)", "starting_structure": "a calculated one from the Alexandria database"}, "ground_state": {"method": "r²SCAN+U", "program": "our DFT code", "energy_above_hull_meV_per_atom": 27, "magnetic_order": "antiferromagnetic"}, "notes_on_the_results": {"notes": ["The remaining notes are on the crystal's structure and ground state.", "The crystal's relaxation began in space group R32 with 20 atoms in the primitive cell, and didn't keep that symmetry.", "The electrons with a U may settle in several states, and this is the lowest that a search found in this cell."]}, "run_times": {"this_property": ["Our DFT code, r²SCAN+U single point with density of states, 2 runs (40 atoms, 60 k-points, 480-point k-mesh for the density of states, spin-polarised): 11 to 13 min each on 16 vCPUs (AMD EPYC).", "Of these, the runs added for the analysis of the shells (methods run: r²SCAN+U) used 3.0 vCPU-hours.", "Of these, the runs added for the analysis of the band edges (methods run: r²SCAN+U) used 3.3 vCPU-hours.", "A calculation may also rest on runs that weren't added for it."]}}